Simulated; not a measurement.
{"formula": "TiVSnC", "space_group": "P-3m1", "property": "orbital make-up of the electronic states", "method": {"name": "r²SCAN, with Löwdin's projections of the states", "program": "our DFT code", "known_error": "In our tests on 61 crystals, our DFT code and VASP agreed within 0.05 eV on a centre and 1 point on a share nine times in ten, but another choice of orbitals often changes a share by 10 to 60% of itself, and typically moves a centre by 0.1 eV, or by 0.3 for an early metal's d and 0.7 for a metal's p."}, "notes": ["Our DFT code projects the states on free atoms' orbitals, made orthogonal by Löwdin's method, and our own script averages over energy, so counts and shares are approximate.", "A shell's centre is the mean energy of the middle 80% of its filled states, over all its element's atoms, and its marks are the means around their 10% and 90% points. Its count includes its share of the bonds, so a formally empty shell has one too.", "Energies are from the Fermi level, and states are counted down to −17 eV. A shell may have gaps between its marks, so its centre is a mean and needn't be a level. Weight in a distant band can pull a mark far out, and the centre too.", "Densities of states are of both spins, and are converged to about 5%, except beside narrow peaks and in dips. Those at the Fermi level are averaged over about 0.1 eV, so beside a steep edge they take in its tail.", "The rest of the states lies in shells that aren't named, such as most elements' outer s, or in no orbital, as between the atoms. Most metals' empty p shells aren't projected on, so their neighbours' counts and shares take in part of that weight.", "These states are calculated without spin–orbit coupling, which would split Sn 5p.", "The remaining notes are on the crystal's structure and ground state.", "r²SCAN puts grey tin, the reference for Sn, about 0.1 eV per atom too far below white tin, the metal (against the real difference in Mehl et al., arXiv:2010.07168). So a metal's formation energy can be about 0.1 eV too high for each Sn atom, as our fit to measured intermetallics also finds, with a wide scatter. That changes its energy above the hull only where elemental Sn is a competing phase."], "values": {"filled_shells": {"Ti 3d": {"electrons_per_atom": 2.8, "centre_eV": -2.68, "lower_mark_eV": -6.8, "upper_mark_eV": -0.6}, "V 3d": {"electrons_per_atom": 3.9, "centre_eV": -2.56, "lower_mark_eV": -6.3, "upper_mark_eV": -0.4}, "Sn 5s": {"electrons_per_atom": 1.4, "centre_eV": -7.9, "lower_mark_eV": -10.9, "upper_mark_eV": -3.4}, "Sn 5p": {"electrons_per_atom": 2.8, "centre_eV": -3.78, "lower_mark_eV": null, "upper_mark_eV": -1.5}, "C 2p": {"electrons_per_atom": 3.4, "centre_eV": -4.14, "lower_mark_eV": -5.6, "upper_mark_eV": -2.9}}, "states_at_the_fermi_level_per_eV_per_atom": 0.46, "mean_states_per_eV_per_atom_in_ranges_from_the_fermi_level": {"−1.5 to 0 eV": 0.43, "−0.3 to 0 eV": 0.45, "0 to 0.3 eV": 0.57, "0 to 1.5 eV": 0.88}, "shares_at_the_fermi_level_percent": {"V 3d": 52, "Ti 3d": 32, "Sn 5p": 9, "C 2p": 3, "Sn 5s": 1, "the rest": 3}, "states_at_the_fermi_level_per_eV_per_atom_of_its_element": {"Ti 3d": 0.59, "V 3d": 0.95, "Sn 5s": 0.027, "Sn 5p": 0.16, "C 2p": 0.061}}, "structure": {"cell": {"a": 3.142, "c": 13.24}, "sites": [["Ti", "2d", "1/3", "2/3", 0.0846], ["V", "2d", "1/3", "2/3", 0.4274], ["Sn", "2d", "1/3", "2/3", 0.7403], ["C", "1a", 0, 0, 0], ["C", "1b", 0, 0, 0.5]], "relaxed_in": "r²SCAN", "starting_structure": "a calculated one, made by putting other elements into a structure from the Materials Project or the Crystallography Open Database and relaxing it with the learned potential PET-OMat"}, "ground_state": {"method": "r²SCAN", "program": "our DFT code", "energy_above_hull_meV_per_atom": 22, "magnetic_order": "none"}, "notes_on_the_results": {"notes": ["Part of Sn 5p lies far down, among the s bands, which pull its lower mark down to −8.6 eV, so that isn't given as a value.", "Within 1.5 eV of the Fermi level the density of states, per eV and atom and averaged over about 0.1 eV, is highest (1.05) at +0.55 eV. Within 1.5 eV of the Fermi level it is lowest (0.32) at −0.70 eV."]}, "run_times": {"this_property": ["Our DFT code, r²SCAN single point with density of states (8 atoms, 507 k-points, 2,880-point k-mesh for the density of states): 13 s on 16 vCPUs (AMD EPYC)."]}}